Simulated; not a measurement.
{"formula": "TlCo2PaO6", "space_group": "Cmcm", "property": "refractive index and optical absorption", "method": {"name": "r²SCAN+U by independent particles, moved to HSE06's gap, without excitons, local fields, phonons or spin–orbit coupling", "program": "dft", "known_error": "We have no test on magnets, and in our tests on 54 other crystals with direct gaps over 1.2 eV, it missed the refractive index measured below the gap by 3% on average."}, "notes": ["Spin–orbit coupling, which is left out, narrows the band gap by an estimated 0.12 eV, and may move the onsets by as much.", "The onsets share the error of HSE06's gap. In our tests on 44 magnetic insulators of 3d metals, HSE06 missed the measured gap, mostly an edge of absorption, by 0.7 eV on average, and was usually too wide.", "The remaining notes are on the crystal's structure and ground state.", "Few compounds of Pa have been made, so a missing competing phase is likelier than usual.", "In our tests on oxides, the gap in r²SCAN with a U missed measured ones by 0.5 eV on average, and was about as often too wide as too narrow.", "With spin–orbit coupling a gap in r²SCAN+U is usually too narrow, so it needn't be nearer the real one than the gap without.", "r²SCAN+U can choose the wrong magnetic order, or give one to a crystal that really has none."], "caution": "Some of these results are doubtful; see the notes after them.", "structure": {"cell": {"a": 8.289, "b": 12.104, "c": 6.965}, "sites": [["Tl", "4c", 0, 0.1345, 0.25], ["Co", "8g", 0.169, 0.3883, 0.25], ["Pa", "4c", 0, 0.6585, 0.25], ["O", "8f", 0, 0.3486, 0.0663], ["O", "8g", 0.1815, 0.784, 0.25], ["O", "8g", 0.1914, 0.5349, 0.25]], "relaxed_in": "r²SCAN+U (U = 2.3 eV on Co)", "starting_structure": "a calculated one from the Alexandria database"}, "values": {"refractive_index_at_long_wavelengths": 2.07, "electronic_permittivity": 4.29, "refractive_index_at_589_nm": 2.17, "refractive_index_at_589_nm_by_polarisation": {"along a": 2.18, "along b": 2.35, "along c": 1.97}, "birefringence_at_long_wavelengths": 0.313, "birefringence_at_589_nm": 0.385, "abbe_number": 13, "onset_of_direct_absorption_at_1_per_μm_eV": 3.34, "onset_above_band_gap_eV": 0.02, "onset_of_direct_absorption_at_10_per_μm_eV": 3.58, "direct_absorption_at_589_nm_per_μm": 0, "efficiency_of_an_ideal_solar_cell_0.5_μm_thick_by_direct_absorption_percent": 2.0}, "ground_state": {"method": "r²SCAN+U", "program": "dft", "energy_above_hull_meV_per_atom": 190, "magnetic_order": "antiferromagnetic"}, "notes_on_the_results": {"notes": ["Every transition is moved up by 1.12 eV, which makes the least direct gap 3.33 eV, as in HSE06. That is also its band gap, to within 0.02 eV.", "The transition across r²SCAN+U's least direct gap is weak: its Kane energy 2|p|²/m is 0.01 eV, as a mean over polarisations (0.00 along a, 0.03 along b and 0.00 along c). That is summed over the 2 transitions within about 0.03 eV of the lowest. The first transition at that point whose mean Kane energy is 1 eV or more lies 2.55 eV higher.", "Some polarisation reaches 1 per μm at 3.33 eV, and at 3.48 eV all of them do, a spread of 0.15 eV. By axis, it is first reached at 3.36 eV along a, 3.33 eV along b and 3.48 eV along c.", "Up to 10 eV, the mean ε₂, smoothed by 0.1 eV, has peaks of 3.7 at 4.2 eV and 4.4 at 7.6 eV.", "In a magnet one shift for all transitions is crude, and those within an ion's own shell, which colour many such crystals, are missing. Its magnetic order, with its orbitals, has less symmetry than the given structure, and so adds to any difference between polarisations. Domains, or warmth, would average that part out. If p, d or f levels of Tl and Pa form a band edge, spin–orbit coupling mixes them, which can brighten a weak or forbidden transition, though not one that parity forbids, and can shrink the spread between polarisations. r²SCAN+U misplaces the f levels of Pa, so the transitions from or to them are unreliable.", "The order of its spins splits polarisations that the given structure makes alike, so the spread of the onsets is unsure, and the birefringence may owe something to that order.", "The remaining notes are on the crystal's structure and ground state.", "The crystal's relaxation began in space group C2/c with 20 atoms in the primitive cell, and ended within 0.03 Å of the higher symmetry of space group Cmcm.", "The ground state's band edges weren't searched for again with spin–orbit coupling, so its gap with that may be too wide."]}, "run_times": {"this_property": ["HSE06 single point with band energies (40 atoms, 12 k-points, bands at 9 k-points, spin-polarised): 24 min on 32 vCPUs (Intel Xeon).", "r²SCAN+U single point with independent-particle optics (40 atoms, 96 k-points, 227 empty bands, k·p interpolation between the k-points, spin-polarised): 1.8 h on 32 vCPUs (Intel Xeon).", "r²SCAN+U single point with independent-particle optics (40 atoms, 96 k-points, 1 k-point for the optics, 149 empty bands, spin-polarised): 5.8 min on 16 vCPUs (Intel Xeon).", "Together these used 73 vCPU-hours."]}}